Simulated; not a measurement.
{"formula": "Pd8SnBi2", "space_group": "Immm", "property": "orbital make-up of the electronic states", "method": {"name": "r²SCAN, with Löwdin's projections of the states", "program": "our DFT code", "known_error": "In our tests on 61 crystals, our DFT code and VASP agreed within 0.05 eV on a centre and 1 point on a share nine times in ten, but another choice of orbitals often changes a share by 10 to 60% of itself, and typically moves a centre by 0.1 eV, or by 0.3 for an early metal's d and 0.7 for a metal's p."}, "notes": ["Our DFT code projects the states on free atoms' orbitals, made orthogonal by Löwdin's method, and our own script averages over energy, so counts and shares are approximate.", "A shell's centre is the mean energy of the middle 80% of its filled states, over all its element's atoms, and its marks are the means around their 10% and 90% points. Its count includes its share of the bonds, so a formally empty shell has one too.", "Energies are from the Fermi level, and states are counted down to −12 eV, or −17 for Sn 5s, Sn 5p, Bi 6s and Bi 6p. A shell may have gaps between its marks, so its centre is a mean and needn't be a level. Weight in a distant band can pull a mark far out, and the centre too.", "Densities of states are of both spins, and are converged to about 5%, except beside narrow peaks and in dips. Those at the Fermi level are averaged over about 0.1 eV, so beside a steep edge they take in its tail.", "The rest of the states lies in shells that aren't named, such as most elements' outer s, or in no orbital, as between the atoms. Most metals' empty p shells aren't projected on, so their neighbours' counts and shares take in part of that weight.", "These states are calculated without spin–orbit coupling, which would split Bi 6p and Sn 5p."], "structure": {"cell": {"a": 3.99, "b": 8.04, "c": 12.165}, "sites": [["Pd", "4g", 0, 0.2429, 0], ["Pd", "4i", 0, 0, 0.1669], ["Pd", "8l", 0, 0.2506, 0.3357], ["Sn", "2b", 0, 0.5, 0.5], ["Bi", "4j", 0.5, 0, 0.3443]], "relaxed_in": "r²SCAN", "starting_structure": "a calculated one from the Alexandria database"}, "values": {"filled_shells": {"Pd 4d": {"electrons_per_atom": 9.4, "centre_eV": -2.89, "lower_mark_eV": -4.7, "upper_mark_eV": -1.2}, "Sn 5s": {"electrons_per_atom": 1.3, "centre_eV": -8.28, "lower_mark_eV": -9.4, "upper_mark_eV": -1.9}, "Sn 5p": {"electrons_per_atom": 2.5, "centre_eV": -4.23, "lower_mark_eV": -5.9, "upper_mark_eV": -1.0}, "Bi 6s": {"electrons_per_atom": 1.7, "centre_eV": -11.41, "lower_mark_eV": -12.4, "upper_mark_eV": -4.1}, "Bi 6p": {"electrons_per_atom": 3.1, "centre_eV": -3.97, "lower_mark_eV": -5.8, "upper_mark_eV": -0.8}}, "states_at_the_fermi_level_per_eV_per_atom": 0.4, "mean_states_per_eV_per_atom_in_ranges_from_the_fermi_level": {"−1.5 to 0 eV": 0.76, "−0.3 to 0 eV": 0.38, "0 to 0.3 eV": 0.4, "0 to 1.5 eV": 0.4}, "shares_at_the_fermi_level_percent": {"Pd 4d": 50, "Bi 6p": 21, "Sn 5p": 8, "Bi 6s": 4, "Sn 5s": 2, "the rest": 14}, "states_at_the_fermi_level_per_eV_per_atom_of_its_element": {"Pd 4d": 0.28, "Sn 5s": 0.098, "Sn 5p": 0.37, "Bi 6s": 0.096, "Bi 6p": 0.45}}, "ground_state": {"method": "r²SCAN", "program": "our DFT code", "energy_above_hull_meV_per_atom": 28, "magnetic_order": "none"}, "notes_on_the_results": {"notes": ["Within 1.5 eV of the Fermi level the density of states, per eV and atom and averaged over about 0.1 eV, is highest (1.66) at the lower end of that range. Within 1.5 eV of the Fermi level it is lowest (0.28) at the upper end of that range."]}, "run_times": {"this_property": ["Our DFT code, r²SCAN single point with density of states (11 atoms, 10×10×10 k-mesh, 18×18×18 k-mesh for the density of states): 2.5 min on 16 vCPUs (Intel Xeon)."]}}